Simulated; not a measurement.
{"formula": "ZrO2", "space_group": "Pca2_1", "property": "a dopant's or impurity's charge states, levels and formation energy", "of": {"defect": "interstitial Cl"}, "series": ["Guests between the atoms in ZrO2 (Pca2_1)", "Cl between the atoms in different crystals"], "results": {"r²SCAN": {"method": {"name": "r²SCAN supercell at one k-point, searched from several starting structures in PBEsol, with more supplied afterwards, corrected for its size, and set against HSE06's band edges, with the energies of the states that are stable or nearly so from a larger supercell of 192 atoms", "program": "VASP 6.6.1 for the supercells and the alignment of the band edges, and our DFT code for the host's permittivities, gap in HSE06 and competing phases, with our own scripts for the search, the relaxations and the size correction", "known_error": "As it's run here, against 10 measured levels of interstitials (all in Si or Ge), this method was 0.08 eV off on average, or 7% of the gap (18% at worst), where guessing mid-gap is 27% off. Any that it didn't find in the gap (2) count as at its edge. That passed our mark. The tests of the method as it's run here weren't blind: the calculation, and our rules for which values count, were refined after results on those cases had been seen, though nothing was fitted to them. Formation energies were checked only for 8 interstitial 3d metals in Si, and were 0.43 eV (16%) from measured ones on average, and mostly too low.", "formation_energies": "They are VASP's, all lowered by 0.05 eV, which is our DFT code's difference from it on single points at a charge of −1, each with its own elements. That is because VASP's PAW files here are lighter."}, "values": {"host_band_gap_in_HSE06_eV": 5.5, "stable_charges": [1, -1, -3, -5], "further_charges_may_be_stable": true, "transition_levels": [{"charges": "+1/-1", "above_valence_band_eV": 2.06, "below_conduction_band_eV": 3.44}, {"charges": "-1/-3", "above_valence_band_eV": 4.75, "below_conduction_band_eV": 0.75}, {"charges": "-3/-5", "above_valence_band_eV": 5.46, "below_conduction_band_eV": 0.04}], "formation_energy_with_fermi_level_at_valence_band_top_eV": {"+1": 3.39, "0": 5.8, "-1": 7.51, "-2": 12.37, "-3": 17.01, "-4": 22.64, "-5": 27.93}, "formation_energy_with_fermi_level_in_mid_gap_eV": 4.76, "growth_for_these_energies": {"favours_the_defect": "most", "chemical_potentials_from_elements_at_0_K_eV": {"Cl": -1.2}, "in_equilibrium_with": ["Cl₂ gas at 1000 K and 1 bar"]}, "capture_of_a_carrier": {"charge_before": 0, "captures": "electron", "zero_phonon_line_eV": 3.78, "relaxation_energy_eV": 1.51, "mean_phonon_energy_meV": 62, "huang_rhys_factor": 24.2, "classical_barrier_to_nonradiative_capture_eV": 0.86, "emission_peak_if_radiative_eV": 2.27, "emission_width_at_300_K_eV": 0.79}}, "bader_charges": {"method": "Bader's partition of r²SCAN's density in our DFT code, on VASP's structures and spins, in units of e. They are usually much smaller than formal charges.", "by_the_cell's_charge": {"+2": {"guest": -0.66, "nearest_neighbours": [{"element": "Zr", "count": 3, "mean_charge": 2.64, "in_the_perfect_crystal": 2.69}, {"element": "O", "count": 7, "mean_charge": -1.21, "in_the_perfect_crystal": -1.35}]}, "+1": {"guest": -0.68, "nearest_neighbours": [{"element": "Zr", "count": 3, "mean_charge": 2.64, "in_the_perfect_crystal": 2.69}, {"element": "O", "count": 6, "mean_charge": -1.23, "in_the_perfect_crystal": -1.34}]}, "−1": {"guest": -0.69, "nearest_neighbours": [{"element": "Zr", "count": 3, "mean_charge": 2.62, "in_the_perfect_crystal": 2.69}, {"element": "O", "count": 4, "mean_charge": -1.35, "in_the_perfect_crystal": -1.35}]}, "−3": {"guest": -0.72, "nearest_neighbours": [{"element": "Zr", "count": 3, "mean_charge": 2.46, "in_the_perfect_crystal": 2.69}, {"element": "O", "count": 7, "mean_charge": -1.34, "in_the_perfect_crystal": -1.35}]}, "−5": {"guest": -0.72, "nearest_neighbours": [{"element": "Zr", "count": 4, "mean_charge": 2.49, "in_the_perfect_crystal": 2.69}, {"element": "O", "count": 8, "mean_charge": -1.35, "in_the_perfect_crystal": -1.35}]}}}, "second_code": {"method": "Our DFT code repeated the stable states in r²SCAN as single points on VASP's structures and spins, with its own PAW files and its own energies of the elements. It then searched each for a lower electronic state, with the spin free and the atoms held. The structures, the band edges, any change in a larger supercell and any hydrogen-like estimate are taken from the first calculation, so those aren't checked.", "levels_above_valence_band": {"(+1/−1)": {"VASP_eV": 2.06, "dft_eV": 2.08, "difference_as_percent_of_the_gap": 0.4}, "(−1/−3)": {"VASP_eV": 4.75, "dft_eV": 4.73, "difference_as_percent_of_the_gap": -0.2}, "(−3/−5)": {"VASP_eV": 5.46, "dft_eV": 5.44, "difference_as_percent_of_the_gap": -0.3}}, "formation_energy_from_the_elements_in_mid_gap": {"VASP_eV": 3.62, "dft_eV": 3.56, "difference_as_percent": -1.5}, "search_by_charge": {"+2": "It found no state more than 0.05 eV lower.", "+1": "It found no state more than 0.05 eV lower.", "−1": "It found no state more than 0.05 eV lower.", "−3": "It found no state more than 0.05 eV lower.", "−5": "It found no state more than 0.05 eV lower."}}, "g0w0": {"method": "Our DFT code ran G₀W₀ from r²SCAN, without spin–orbit coupling, on the host's own cell, with a k-mesh of 3×3×3, and on the defect's closed shells, with the supercell's 96 sites and one k-point. A closed shell's quasiparticle gives the level with the atoms held, and our own code corrects that for the cell's size, taking its charge as a point. VASP's energy of the relaxation that follows is added where an electron leaves, and subtracted where one arrives. A level that takes several electrons at once is the mean of its steps. These levels weren't converged in the cell's size or checked against measurements, and a d or f level can depend strongly on the functional from which G₀W₀ starts.", "host's_gap_eV": 5.74, "levels": {"(+1/−1)": {"r²SCAN's_level_as_percent_of_HSE06's_gap": 37, "G₀W₀'s_level_above_its_valence_band_eV": 2.14, "as_percent_of_its_gap": 37, "steps": [{"from_charge": 1, "to_charge": 0, "G₀W₀'s_level_with_the_atoms_held_eV": 5.56, "r²SCAN's_relaxation_energy_eV": 2.74, "change_in_a_larger_supercell_eV": -0.06}, {"from_charge": -1, "to_charge": 0, "G₀W₀'s_level_with_the_atoms_held_eV": 0.46, "r²SCAN's_relaxation_energy_eV": 1.05}]}}}}, "HSE06": {"method": {"name": "HSE06 supercell at one k-point, with the atoms relaxed from where r²SCAN left them after a search in PBEsol, and from the structures that were supplied afterwards, and corrected for its size, with r²SCAN's changes of energy in a larger supercell of 192 atoms", "program": "Our DFT code, after the semilocal runs in VASP 6.6.1, with our own scripts for the search, the relaxations and the size correction", "known_error": "As it's run here, against 9 measured levels of interstitials (all in Si or Ge), this method was 0.13 eV off on average, or 12% of the gap (28% at worst), where guessing mid-gap is 26% off. Any that it didn't find in the gap (2) count as at its edge. That missed our pass mark, since it lacked over a fifth of the levels. It gave no value for 1 more. The tests of the method as it's run here weren't blind: the calculation, and our rules for which values count, were refined after results on those cases had been seen, though nothing was fitted to them."}, "values": {"host_band_gap_eV": 5.53, "stable_charges": [1, -1, -3, -4], "further_charges_may_be_stable": true, "transition_levels": [{"charges": "+1/-1", "above_valence_band_eV": 2.22, "below_conduction_band_eV": 3.31}, {"charges": "-1/-3", "above_valence_band_eV": 4.79, "below_conduction_band_eV": 0.74}, {"charges": "-3/-4", "above_valence_band_eV": 5.28, "below_conduction_band_eV": 0.25}]}}, "DD-RSH-CAM": {"method": {"name": "DD-RSH-CAM supercell at one k-point, with the atoms relaxed from where r²SCAN left them after a search in PBEsol, and from the structures that were supplied afterwards, and corrected for its size, with r²SCAN's changes of energy in a larger supercell of 192 atoms", "program": "Our DFT code, after the semilocal runs in VASP 6.6.1, with our own scripts for the search, the relaxations and the size correction", "known_error": "As it's run here, against 9 measured levels of interstitials (all in Si or Ge), this method was 0.23 eV off on average, or 20% of the gap (54% at worst), and mostly too high, where guessing mid-gap is 26% off. Any that it didn't find in the gap (2) count as at its edge. That missed our pass mark, since it lacked over a fifth of the levels. It gave no value for 1 more. The tests of the method as it's run here weren't blind: the calculation, and our rules for which values count, were refined after results on those cases had been seen, though nothing was fitted to them."}, "values": {"host_band_gap_eV": 6.48, "stable_charges": [1, -1, -3, -4, -5], "further_charges_may_be_stable": true, "transition_levels": [{"charges": "+1/-1", "above_valence_band_eV": 2.92, "below_conduction_band_eV": 3.56}, {"charges": "-1/-3", "above_valence_band_eV": 5.38, "below_conduction_band_eV": 1.1}, {"charges": "-3/-4", "above_valence_band_eV": 5.92, "below_conduction_band_eV": 0.56}, {"charges": "-4/-5", "above_valence_band_eV": 6.39, "below_conduction_band_eV": 0.09}]}}}, "agreement": "The functionals r²SCAN, HSE06 and DD-RSH-CAM agree that this defect can turn positive (a donor level) or negative (an acceptor level), but not on its charges: in r²SCAN it is stable at a charge of +1, −1, −3 and −5; in HSE06 at +1, −1, −3 and −4; in DD-RSH-CAM at +1, −1, −3, −4 and −5. A level counts here however deep it is, and needn't dope the crystal. Further charges may be stable in each. Of the levels that can be compared, (+1/−1) differs most: r²SCAN, HSE06 and DD-RSH-CAM put it 37%, 40% and 45% of the way up their gaps, and differ by 8% of the gap. These results aren't independent: they share the structures that were supplied, the hybrids otherwise start from r²SCAN's structures and spins, or from each other's, and try no other charge, and r²SCAN takes HSE06's band edges.", "formation_energy_from_the_elements_in_mid_gap": {"about": "The guest comes from its element at 0 K, and any atom that it replaces returns to its own, so no compound limits their chemical potentials. The Fermi level is in the middle of HSE06's gap, and each method has its own lowest charge there. The elements have r²SCAN's structures and magnetic orders in each method, but for weak moments and moves worth under 0.05 eV, and any change that r²SCAN found in a larger supercell is added in each. Unless it's noted otherwise, the r²SCAN and rev-vdW-DF2 values are VASP's, shifted by our DFT code's difference from it on single points in r²SCAN. The HSE06 value comes from the same code and supercells as its levels, with no dispersion forces. The rev-vdW-DF2 value comes from single points in VASP on r²SCAN's structures and spins, at each charge within 0.5 eV of the lowest in r²SCAN. HSE06's and rev-vdW-DF2's formation energies haven't been checked against measurements.", "r²SCAN": {"program": "VASP, shifted towards our DFT code", "charge": -1, "energy_eV": 3.56}, "HSE06": {"program": "our DFT code", "charge": -1, "energy_eV": 3.9, "by_charge_with_fermi_level_at_valence_band_top_eV": {"+1": 2.23, "−1": 6.66, "−3": 16.24, "−4": 21.52}}, "rev-vdW-DF2": {"program": "VASP, shifted towards our DFT code", "charge": -1, "energy_eV": 3.1}, "agreement": {"on_the_sign": "they agree", "spread_eV": 0.8, "spread_as_percent_of_the_mean_size": 23}}, "explaining_quantities": {"about": "These are for the first supercell, and the charges that came out stable, except those whose energy is only an estimate. Each functional relaxes from the last one's structure, and stops once it's predicted to gain under 8 meV more (16 in r²SCAN, after its first step), so distances may be a few hundredths of an Å off its own minimum, or still the last one's. One k-point can split bonds that should be equal, by as much as 6% for a soft centre in a narrow gap, and so a splitting of that size doesn't show a real distortion. A guest's move off its site may be false too. Orbitals are Kohn–Sham ones at the supercell's one k-point, which misses the band edges, and count from that functional's own valence-band top with no correction for the cell's charge, so they aren't transition levels. The nearest atoms needn't all be bonded.", "host_band_edges_on_r²SCAN's_structure_with_the_mean_potentials_aligned": {"r²SCAN": {"valence_band_top_eV": 0.0, "conduction_band_bottom_eV": 4.39}, "HSE06": {"valence_band_top_eV": -0.73, "conduction_band_bottom_eV": 4.77}}, "host_static_permittivity_in_r²SCAN_principal_values": [21.9, 27.6, 28.1], "r²SCAN": {"moments_and_shares": "within VASP's atomic spheres", "by_charge": {"+2": {"is_settled": false, "nearest_atoms_Å": {"Zr": [2.4, 2.46, 2.58, 2.99], "O": [2.59, 2.61, 2.66, 2.73, 2.75, 2.81, 2.91]}, "largest_move_of_a_host_atom_Å": 2.19, "the_cell's_moment_μB": 1, "moment_on_the_guest_μB": 0.01, "highest_filled_orbital": {"eV": -0.1, "percent_on_the_guest": 2}, "lowest_empty_orbital": {"eV": 0.47, "percent_on_the_guest": 1}}, "+1": {"nearest_atoms_Å": {"Zr": [2.39, 2.47, 2.56], "O": [2.6, 2.71, 2.75, 2.79, 2.81, 2.9, 2.97]}, "largest_move_of_a_host_atom_Å": 2.89, "the_cell's_moment_μB": 0, "highest_filled_orbital": {"eV": 0.05, "percent_on_the_guest": 1}, "lowest_empty_orbital": {"eV": 4.24, "percent_on_the_guest": 0}}, "-1": {"nearest_atoms_Å": {"Zr": [2.39, 2.45, 2.56], "O": [2.55, 2.71, 2.76, 2.83, 2.92, 2.95, 2.96]}, "largest_move_of_a_host_atom_Å": 2.87, "the_cell's_moment_μB": 0, "highest_filled_orbital": {"eV": 0.31, "percent_on_the_guest": 0}, "lowest_empty_orbital": {"eV": 4.25, "percent_on_the_guest": 0}}, "-3": {"no_atom_moved_in_this_functional": true, "nearest_atoms_Å": {"Zr": [2.43, 2.48, 2.57], "O": [2.63, 2.75, 2.85, 2.88, 2.89, 2.91, 2.94]}, "largest_move_of_a_host_atom_Å": 2.94, "the_cell's_moment_μB": 0, "highest_filled_orbital": {"eV": 3.13, "percent_on_the_guest": 0}, "lowest_empty_orbital": {"eV": 4.32, "percent_on_the_guest": 0}}, "-5": {"no_atom_moved_in_this_functional": true, "nearest_atoms_Å": {"Zr": [2.48, 2.5, 2.6, 2.8], "O": [2.51, 2.64, 2.66, 2.72, 2.74, 2.83, 2.83, 2.85]}, "largest_move_of_a_host_atom_Å": 2.07, "the_cell's_moment_μB": 0, "highest_filled_orbital": {"eV": 3.36, "percent_on_the_guest": 0}, "lowest_empty_orbital": {"eV": 4.38, "percent_on_the_guest": 0}}}}, "HSE06": {"moments_and_shares": "Hirshfeld's and Voronoi's, in our DFT code", "by_charge": {"+3": {"is_settled": false, "nearest_atoms_Å": {"O": [1.6, 1.6, 2.08, 2.29]}, "largest_move_of_a_host_atom_Å": 0.48, "the_cell's_moment_μB": 0, "highest_filled_orbital": {"eV": -0.15, "percent_on_the_guest": 2}, "lowest_empty_orbital": {"eV": 4.31, "percent_on_the_guest": 32}}, "+2": {"is_settled": false, "nearest_atoms_Å": {"Zr": [2.39, 2.46, 2.57], "O": [2.58, 2.59, 2.64, 2.74, 2.74, 2.79, 2.91]}, "largest_move_of_a_host_atom_Å": 2.17, "the_cell's_moment_μB": 1, "moment_on_the_guest_μB": 0.0, "highest_filled_orbital": {"eV": -0.11, "percent_on_the_guest": 3}, "lowest_empty_orbital": {"eV": 1.96, "percent_on_the_guest": 1}}, "+1": {"nearest_atoms_Å": {"Zr": [2.4, 2.47, 2.55], "O": [2.59, 2.7, 2.75, 2.78, 2.82, 2.89, 2.97, 2.98]}, "largest_move_of_a_host_atom_Å": 2.84, "the_cell's_moment_μB": 0, "highest_filled_orbital": {"eV": 0.11, "percent_on_the_guest": 2}, "lowest_empty_orbital": {"eV": 5.5, "percent_on_the_guest": 2}}, "-1": {"nearest_atoms_Å": {"Zr": [2.39, 2.45, 2.54], "O": [2.55, 2.71, 2.77, 2.84, 2.92, 2.95, 2.97]}, "largest_move_of_a_host_atom_Å": 2.87, "the_cell's_moment_μB": 0, "highest_filled_orbital": {"eV": 0.32, "percent_on_the_guest": 0}, "lowest_empty_orbital": {"eV": 5.38, "percent_on_the_guest": 3}}, "-3": {"nearest_atoms_Å": {"Zr": [2.44, 2.5, 2.56], "O": [2.63, 2.75, 2.86, 2.87, 2.91, 2.91, 2.94, 3.03]}, "largest_move_of_a_host_atom_Å": 2.94, "the_cell's_moment_μB": 0, "highest_filled_orbital": {"eV": 3.55, "percent_on_the_guest": 1}, "lowest_empty_orbital": {"eV": 5.46, "percent_on_the_guest": 2}}, "-4": {"nearest_atoms_Å": {"Zr": [2.44, 2.49, 2.55], "O": [2.65, 2.75, 2.85, 2.91, 2.93, 2.95, 2.96, 2.99]}, "largest_move_of_a_host_atom_Å": 2.95, "the_cell's_moment_μB": 1, "moment_on_the_guest_μB": 0.01, "highest_filled_orbital": {"eV": 4.17, "percent_on_the_guest": 2}, "lowest_empty_orbital": {"eV": 5.47, "percent_on_the_guest": 2}}}}, "DD-RSH-CAM": {"moments_and_shares": "Hirshfeld's and Voronoi's, in our DFT code", "by_charge": {"+3": {"is_settled": false, "nearest_atoms_Å": {"O": [1.58, 1.58, 2.11, 2.3]}, "largest_move_of_a_host_atom_Å": 0.49, "the_cell's_moment_μB": 0, "highest_filled_orbital": {"eV": -0.12, "percent_on_the_guest": 4}, "lowest_empty_orbital": {"eV": 5.43, "percent_on_the_guest": 30}}, "+2": {"is_settled": false, "nearest_atoms_Å": {"Zr": [2.41, 2.47, 2.57], "O": [2.57, 2.58, 2.63, 2.75, 2.76, 2.77, 2.92]}, "largest_move_of_a_host_atom_Å": 2.16, "the_cell's_moment_μB": 1, "moment_on_the_guest_μB": 0.0, "highest_filled_orbital": {"eV": -0.08, "percent_on_the_guest": 4}, "lowest_empty_orbital": {"eV": 3.43, "percent_on_the_guest": 1}}, "+1": {"nearest_atoms_Å": {"Zr": [2.39, 2.47, 2.53], "O": [2.59, 2.69, 2.76, 2.78, 2.83, 2.88, 2.98, 2.98]}, "largest_move_of_a_host_atom_Å": 2.84, "the_cell's_moment_μB": 0, "highest_filled_orbital": {"eV": 0.08, "percent_on_the_guest": 2}, "lowest_empty_orbital": {"eV": 6.44, "percent_on_the_guest": 2}}, "-1": {"nearest_atoms_Å": {"Zr": [2.39, 2.45, 2.53], "O": [2.55, 2.7, 2.78, 2.84, 2.94, 2.96]}, "largest_move_of_a_host_atom_Å": 2.88, "the_cell's_moment_μB": 0, "highest_filled_orbital": {"eV": 0.33, "percent_on_the_guest": 1}, "lowest_empty_orbital": {"eV": 6.3, "percent_on_the_guest": 3}}, "-3": {"nearest_atoms_Å": {"Zr": [2.43, 2.49, 2.55], "O": [2.63, 2.75, 2.87, 2.87, 2.92, 2.94, 2.95, 3.01]}, "largest_move_of_a_host_atom_Å": 2.95, "the_cell's_moment_μB": 0, "highest_filled_orbital": {"eV": 3.9, "percent_on_the_guest": 1}, "lowest_empty_orbital": {"eV": 6.38, "percent_on_the_guest": 2}}, "-4": {"nearest_atoms_Å": {"Zr": [2.44, 2.5, 2.55], "O": [2.67, 2.73, 2.84, 2.94, 2.94, 2.96, 2.98, 3.0]}, "largest_move_of_a_host_atom_Å": 2.95, "the_cell's_moment_μB": 1, "moment_on_the_guest_μB": 0.01, "highest_filled_orbital": {"eV": 4.43, "percent_on_the_guest": 2}, "lowest_empty_orbital": {"eV": 6.4, "percent_on_the_guest": 0}}, "-5": {"nearest_atoms_Å": {"Zr": [2.49, 2.5, 2.58, 2.82], "O": [2.5, 2.64, 2.64, 2.71, 2.74, 2.83, 2.84, 2.86]}, "largest_move_of_a_host_atom_Å": 2.03, "the_cell's_moment_μB": 0, "highest_filled_orbital": {"eV": 4.15, "percent_on_the_guest": 1}, "lowest_empty_orbital": {"eV": 6.46, "percent_on_the_guest": 1}}}}}, "structure": {"host": {"relaxed_in": "r²SCAN", "relaxed_by": "our DFT code", "cell": {"a": 5.286, "b": 5.072, "c": 5.097}, "sites": [["Zr", "4a", 0.0306, 0.2335, 0], ["O", "4a", 0.1342, 0.4323, 0.3583], ["O", "4a", 0.2294, 0.9637, 0.7512]], "starting_structure": "a calculated one from the Materials Project"}, "defect_in_r²SCAN": {"supercell_vectors_Å": [[10.572, 0.0, 0.0], [5.286, -10.144, 0.0], [5.286, 0.0, -10.195]], "the_16_nearest_atoms_from_the_guest_by_charge_Å": {"+2, not settled": [["Zr", -0.77, 2.22, 0.49], ["Zr", 2.23, -0.94, 0.42], ["Zr", -0.48, -1.06, -2.31], ["O", 0.94, -2.23, -0.94], ["O", 1.42, 0.13, -2.18], ["O", -2.46, 0.97, -0.27], ["O", -1.76, -1.87, -0.94], ["O", -1.14, 0.98, 2.3], ["O", 1.58, 0.09, 2.32], ["O", 0.85, -2.25, 1.63], ["Zr", -0.25, -0.8, 2.87], ["O", 2.87, 0.9, -0.22], ["O", -1.83, -1.81, 1.61], ["O", 0.91, 2.87, -0.82], ["O", -1.1, 0.78, -2.85], ["Zr", -0.61, -3.2, 0.37]], "+1": [["Zr", 0.86, 2.17, 0.49], ["Zr", -2.11, -1.17, 0.53], ["Zr", 0.42, -0.99, -2.33], ["O", -0.86, -2.28, -0.91], ["O", 2.52, 0.94, -0.23], ["O", 1.78, -1.88, -0.91], ["O", -2.62, 0.36, -0.89], ["O", 1.22, 0.94, 2.35], ["O", -1.49, -0.03, 2.49], ["O", -0.75, -2.33, 1.68], ["O", -0.83, 2.75, -0.87], ["O", -2.85, 0.79, 0.51], ["Zr", 0.36, -0.84, 2.96], ["O", 1.92, -1.84, 1.66], ["O", 1.27, 0.8, -2.81], ["O", -1.31, 0.13, -2.93]], "-1": [["Zr", 0.87, 2.16, 0.52], ["Zr", -2.23, -0.85, 0.55], ["O", -0.89, -2.23, -0.88], ["Zr", 0.43, -1.04, -2.3], ["O", 2.54, 0.91, -0.18], ["O", 1.78, -1.92, -0.88], ["O", 1.21, 0.92, 2.38], ["O", -2.48, 1.21, 0.96], ["O", -0.79, 2.71, -0.85], ["O", -0.76, -2.31, 1.69], ["O", -1.49, -0.15, 2.66], ["O", 1.3, 0.75, -2.76], ["Zr", 0.37, -0.89, 3.0], ["O", -1.27, 0.09, -2.9], ["O", 1.92, -1.86, 1.7], ["O", -3.08, 0.24, -1.0]], "-3": [["Zr", 1.0, 2.15, 0.53], ["Zr", -2.29, -0.65, 0.71], ["Zr", 0.6, -1.0, -2.29], ["O", -0.54, -2.39, -0.96], ["O", 2.58, 0.92, -0.19], ["O", 2.0, -1.83, -0.87], ["O", -2.27, 1.42, 1.05], ["O", -0.59, -2.26, 1.7], ["O", 1.37, 0.95, 2.38], ["O", -0.64, 2.74, -0.83], ["O", -1.15, 0.1, -2.82], ["O", -1.42, -0.09, 2.75], ["Zr", 0.51, -0.86, 2.98], ["O", 1.44, 0.8, -2.74], ["O", -3.06, 0.42, -0.9], ["O", 2.08, -1.79, 1.7]], "-5": [["Zr", 0.59, -2.41, 0.07], ["Zr", -2.32, 0.92, 0.17], ["O", 0.66, -1.51, -1.89], ["Zr", 0.52, 0.65, -2.46], ["O", -1.13, 2.1, -1.13], ["O", -1.71, -0.09, 2.03], ["O", 0.98, -1.05, 2.31], ["O", 1.55, 1.95, -1.14], ["Zr", 0.12, 0.77, 2.69], ["O", 1.72, 1.74, 1.42], ["O", -0.97, 2.25, 1.43], ["O", 2.5, -1.36, 0.01], ["O", -2.85, -0.88, -0.64], ["Zr", 3.04, 0.68, 0.03], ["Zr", 0.48, 3.15, 0.13], ["O", -0.97, -2.75, 1.41]]}}}, "notes": {"on all the methods": ["Charges from +3 to −5 were calculated, in a supercell of 96 atoms whose images lie 10.6 Å apart. There, at one mean-value k-point, away from Γ, VASP relaxed 161 defect structures with PBEsol, and then, with r²SCAN, the best at each charge that the defect held. A relaxation stops, often at its first step in the second functional, once it is predicted to gain under 4 meV more in the first or 8 meV in the second (16 after its first step), and that gain is counted. One that runs out of steps may have up to 50 meV left. The size correction (after Kumagai and Oba) uses a static permittivity of 22 to 28 by axis. Of the structures in PBEsol, 96 began from random places, at charges of +3, +2, +1, 0, −1, −2, −3 and −4, and nine of these came to no usable end. Where PBEsol left other forms near the best there, the lowest few were relaxed in r²SCAN too. Last, three in PBEsol began from the best structure of a nearby charge. That stage, with its finds carried to nearby charges, lowered the first supercell's own state by 0.95 eV at +2, 0.95 eV at +1, 0.47 eV at 0, 0.25 eV at −1 and 0.22 eV at −2. After all that, three more structures were supplied, since other runs of ours suggested a lower state or a further stable charge. At −3, −4 and −5 there were three that we had reached by relaxations, at this charge or others, from a structure that our searches by DFT had found for another guest in this crystal. Each was relaxed in r²SCAN in the first supercell and, if it was sound there, in the larger one, which decides. That lowered r²SCAN's own state by 0.55 eV at −3, 0.17 eV at −4 and 0.95 eV at −5. Each form that we had reached so was also tried in PBEsol at any nearby charge where it seemed promising, and only the best were supplied.", "But for what was supplied, only its likeliest places and some random ones were calculated, so a lower one may have been missed.", "A guest that takes a host atom's site, and leaves that atom between the others, can count as this defect too, but the search often misses such forms. The values aren't compared with those of the two as separate defects, which may cost less.", "Only the nearest neighbours are listed, so longer bonds may be left out.", "Every value leaves out spin–orbit coupling, which in r²SCAN hardly changes the host's gap.", "The host was relaxed with its symmetry kept. On a coarser k-mesh that both codes took, VASP's gap with the supercell's PAW files differs from our DFT code's in HSE06 by +0.004 eV (+0.1%), and in DD-RSH-CAM by +0.013 eV (+0.2%).", "DD-RSH-CAM's share of exact exchange comes from the electronic permittivity in r²SCAN, and wasn't made self-consistent. Fitted to the screening in the random-phase approximation on r²SCAN's bands, its inverse range is 1.49 Å⁻¹.", "The search can still miss a lower structure. In 91 settled defects of a random sample, twelve further random starting structures at each charge that they held lowered the least energy at some Fermi level by over 0.1 eV in 11, in r²SCAN's first supercell. The median of those falls was 0.4 eV (17% of the gap), and the largest 1.9 eV. Counting unstable charges too, 27 of 424 states fell by over 0.1 eV. This record's values include no such further random structures.", "At a charge of 0, −1 and −2, the stage with random starts replaced the search's earlier state, for a gain of under 0.5 eV. That earlier state didn't go on to any larger supercell or hybrid, where it could be the lower. ", "To scale any error here, 0.1 eV is 1.8% of this crystal's gap in HSE06. The tests and other runs of ours that the methods' notes cite mostly used earlier builds of the programs."], "on r²SCAN": ["Aligned by the mean electrostatic potential, HSE06's valence-band top lies 0.73 eV below r²SCAN's, and its conduction-band bottom 0.38 eV above r²SCAN's, whose gap is 4.39 eV with the supercell's settings. Unless it is said below, a deep level stays put while those edges move, so its depth changes by that edge's shift.", "With r²SCAN, VASP also relaxed the states that are stable or nearly so in a larger supercell, of 192 atoms whose images lie 14.4 Å apart, and corrected them likewise. That changed their energies by +0.04 eV at +3, +0.03 eV at +2, 0.00 eV at +1, −0.06 eV at 0, −0.06 eV at −1, 0.00 eV at −2, −0.04 eV at −3, −0.15 eV at −4 and −0.12 eV at −5. The results include those changes, while the structures and the relaxation that follows a capture are the first cell's. Any other charge takes the change of the nearest one that was repeated. Counting from the valence-band top, the first cell alone gave (+2/+1) at 0.69 eV; (+1/−1) at 2.09 eV; (−1/−3) at 4.74 eV. Not all of that is settled.", "The level (+1/−1) takes more than one electron at once (negative U), and there the charge 0 lies 0.35 eV higher. The level (−1/−3) takes more than one electron at once (negative U), and there the charge −2 lies 0.11 eV higher. The level (−3/−5) takes more than one electron at once (negative U), and there the charge −4 lies 0.18 eV higher.", "At a charge of −1, it has 3 Zr at 2.39 to 2.56 Å and 4 O at 2.55 to 2.83 Å, and one O atom has moved 2.9 Å away from it. At a charge of +1, it has 3 Zr at 2.39 to 2.56 Å and 6 O at 2.60 to 2.90 Å, and one O atom has moved 2.9 Å away from it, and two O have formed a bond of 1.48 Å. At a charge of −3, it has 3 Zr at 2.43 to 2.57 Å and 7 O at 2.63 to 2.94 Å, and one O atom has moved 2.9 Å away from it. At a charge of +2, with one unpaired electron and 69% of the atoms' spin on two O, it has 3 Zr at 2.40 to 2.58 Å and 7 O at 2.59 to 2.91 Å, and one O atom has moved 2.2 Å away from it, and two O have formed a bond of 1.35 Å. At a charge of −5, it has 4 Zr at 2.48 to 2.80 Å and 8 O at 2.51 to 2.85 Å, and one O atom has moved 2.1 Å away from it.", "At a charge of +3 it or the atoms near it can rearrange, but the best such structure that was found misses being stable by 0.01 eV where it comes nearest: it has 2 O at 1.66 Å.", "From its element at 0 K, whatever else that would form, it costs 1.20 eV less.", "At a charge of 0 the defect can capture an electron from the conduction-band bottom, which frees 3.78 eV. The atoms then move, by 3.5 amu^½ Å in mass-weighted distance, and give 1.51 eV to phonons, so the emission peaks at 2.27 eV. Of that relaxation, 0.31 eV is the correction for the cell's size, mostly for the ions' polarisation beyond it. The motion and its forces are only those within the cell. By the forces that set off that motion, the phonons' mean energy is 62 meV, and so the Huang–Rhys factor is 24. That makes the band 0.72 eV wide at half its height in the cold, and 0.79 eV at 300 K. The two states' parabolas cross 0.86 eV up, which is the classical barrier to capture without light. Any error in HSE06's gap passes into these energies. This capture is at the level (0/−1), 1.71 eV above the valence-band top and 3.78 eV below the conduction-band bottom. That isn't among the levels above, since the state at a charge of 0 misses being stable by 0.35 eV where it comes nearest. In that state, with one unpaired electron and 78% of the atoms' spin on two O, it has 3 Zr at 2.38 to 2.57 Å and 4 O at 2.58 to 2.83 Å, and one O atom has moved 2.9 Å away from it. Stiff modes rule the phonons' mean energy, so the Huang–Rhys factor is a lower bound. The electron is taken from its band's edge, though by this method it first traps itself in this crystal, by perhaps 0.28 eV, which would lower the zero-phonon line by as much. In our tests of an earlier version of this method in GaN, emission peaks were 0.15 to 0.9 eV too low, or 4 to 26% of its gap.", "That near the conduction-band bottom, and at so high a charge, (−3/−5) may not lie in the gap at all, given the error of the correction for the cell's size. At a charge of −5 the correction for the cell's size is 0.4 eV. It takes the charge as a point, and hasn't been tested here at so high a charge, so what rests on that state is less sure than usual.", "At a charge of +2 the last hole lies on the host, is repelled by the defect, and is bound by less than the valence-band top moves from r²SCAN to HSE06, so that charge isn't counted. Whether a charge more positive than +1 is stable isn't known, since that turns on an energy that this method can't give.", "These numbers aren't settled, and are only for information. With the Fermi level at the valence-band top, the formation energy came out at 2.75 eV at a charge of +3 and 2.73 eV at +2. Counted from the valence-band top, the runs put the level (+2/+1) at 0.66 eV.", "Cl₂ is taken as no richer than at 1000 K and 1 bar, and all else is at 0 K.", "The level (−3/−5) lies inside r²SCAN's own conduction band, and would leave the gap if it moved with that edge to HSE06's. By this method, the last electron at a charge of −5 is bound hardly more deeply, if at all, than one that traps itself in the perfect crystal, which gains perhaps 0.28 eV with its self-interaction avoided. So it may belong or pass to the host, and that charge may not be stable. HSE06 often makes so wide a gap too narrow, by a few tenths of an eV or, in the widest, by over 2 eV, so levels may lie further from one edge or both than is given, and one just inside the true gap may be missed. The edges' error also passes into the formation energies of charged states, and of those with a shallow or localised carrier.", "The chemical potentials rest on energies at 0 K in r²SCAN, by our DFT code, of the elements, the host and any competing phases, each relaxed within its symmetry and searched for lower magnetic states in small cells. Those phases were picked from lists of known and predicted crystals by earlier calculations and learned potentials' estimates, so one may have been missed. Unmeasured cells that seem to be only the host with a little of the guest weren't counted.", "Between the charges +2 and +1 this Cl's Bader charge changes by only 0.02 e, so the carriers that make that difference probably lie mostly on the host's atoms.", "Between the charges +1 and −1 this Cl's Bader charge changes by only 0.01 e, so the carriers that make that difference probably lie mostly on the host's atoms.", "Between the charges −1 and −3 this Cl's Bader charge changes by only 0.03 e, so the carriers that make that difference probably lie mostly on the host's atoms.", "Between the charges −3 and −5 this Cl's Bader charge changes by only 0.01 e, so the carriers that make that difference probably lie mostly on the host's atoms.", "At a charge of +2, +1, −1 and −3 it has in effect taken one O's site in the first supercell, so the atom without a site is the host's.", "At a charge of −5 it has pushed one O so far that it may have taken that atom's site, and left that atom as the interstitial. The two may then cost less apart."], "on HSE06": ["Our DFT code then relaxed the perfect cell and 14 of the defect's structures in HSE06, on the same lattice. The perfect cell's atoms moved by up to 0.02 Å, which gained 0.05 eV, and the defect's structures were given the same moves beforehand. The valence-band top and the gap of 5.53 eV are HSE06's by our DFT code for the crystal's own cell, whose atoms were relaxed likewise, but on a k-mesh and with its symmetry kept. That widened the gap by 0.03 eV.", "A charge of +3 or +2 isn't counted, since in r²SCAN the last carrier at +2 lies on the host, and is repelled by the defect.", "At each structure's end our DFT code searched for a lower electronic state, with the net spin free. The atoms were held in that search, so it can miss a state that is lower only once they have moved. For the states that count it found none more than 0.03 eV lower.", "Last, this hybrid relaxed the defect straight from each supplied structure. At −3, −4 and −5 that gave the state that counts, whose gain on relaxing is from there.", "With r²SCAN, VASP also relaxed the states that are stable or nearly so in a larger supercell, of 192 atoms whose images lie 14.4 Å apart, and corrected them likewise. That changed their energies by +0.04 eV at +3, +0.03 eV at +2, 0.00 eV at +1, −0.06 eV at 0, −0.06 eV at −1, 0.00 eV at −2, −0.04 eV at −3, −0.15 eV at −4 and −0.12 eV at −5. HSE06 wasn't run in that cell, and its energies at those charges are given the same changes. Any other charge takes the change of the nearest one that was repeated.", "As the Fermi level rises through the gap, the defect's charge seems to go from +3 to +2, then +1, then −1, then −3, then −4. (+3/+2) isn't settled, and came out 0.05 eV above the valence-band top and 5.47 eV below the conduction-band bottom. (+2/+1) isn't settled, and came out 0.70 eV above the valence-band top and 4.83 eV below the conduction-band bottom. (+1/−1) lies 2.22 eV above the valence-band top and 3.31 eV below the conduction-band bottom. It takes more than one electron at once (negative U), and there the charge 0 lies 0.57 eV higher. (−1/−3) lies 4.79 eV above the valence-band top and 0.74 eV below the conduction-band bottom. It takes more than one electron at once (negative U), and there the charge −2 lies 0.13 eV higher. (−3/−4) lies 5.28 eV above the valence-band top and 0.25 eV below the conduction-band bottom.", "Counting from the valence-band top, the study from r²SCAN's energies, in HSE06's gap of 5.50 eV on r²SCAN's structure, has (+2/+1) at 0.66 eV; (+1/−1) at 2.06 eV; (−1/−3) at 4.75 eV; (−3/−5) at 5.46 eV. Not all of that study's levels are settled.", "At a charge of −1, it has 3 Zr at 2.39 to 2.54 Å and 4 O at 2.55 to 2.84 Å, and one O atom has moved 2.9 Å away from it. At a charge of +1, it has 3 Zr at 2.40 to 2.55 Å and 6 O at 2.59 to 2.89 Å, and one O atom has moved 2.8 Å away from it, and two O have formed a bond of 1.42 Å. At a charge of −3, it has 3 Zr at 2.44 to 2.56 Å and 7 O at 2.63 to 2.94 Å, and one O atom has moved 2.9 Å away from it. At a charge of +2, with one unpaired electron and 84% of the atoms' spin on two O, it has 3 Zr at 2.39 to 2.57 Å and 7 O at 2.58 to 2.91 Å, and one O atom has moved 2.2 Å away from it, and two O have formed a bond of 1.29 Å. At a charge of −4, with one unpaired electron and 41% of the atoms' spin on one Zr, it has 3 Zr at 2.44 to 2.55 Å and 7 O at 2.65 to 2.96 Å, and one O atom has moved 3.0 Å away from it.", "At a charge of −5 it can rearrange, but the best such structure that was found misses being stable by 0.22 eV where it comes nearest: it has 4 Zr at 2.48 to 2.81 Å and 8 O at 2.49 to 2.84 Å, and one O atom has moved 2.0 Å away from it.", "The defect's own relaxation in HSE06 gained 0.10 eV at +3, 0.11 eV at +2, 0.09 eV at +1, 0.04 eV at 0, 0.04 eV at −1, 0.05 eV at −2, 0.05 eV at −3, 0.27 eV at −4 and 0.06 eV at −5.", "That near the valence-band top, and at so high a charge, (+3/+2) may not lie in the gap at all, given the error of the correction for the cell's size. That near the conduction-band bottom, and at so high a charge, (−3/−4) may not lie in the gap at all, given the error of the correction for the cell's size. The study stops at a charge of +3, though the defect may have more electrons to lose. So a level may be missing where the Fermi level is low.", "In the study in r²SCAN, the last electron at a charge of −4 is bound hardly more deeply, if at all, than one that traps itself in the perfect crystal, which gains perhaps 0.28 eV with its self-interaction avoided. So it may belong or pass to the host, and that charge may not be stable. HSE06 often makes so wide a gap too narrow, by a few tenths of an eV or, in the widest, by over 2 eV, so levels may lie further from one edge or both than is given, and one just inside the true gap may be missed.", "The search can miss holes that are trapped on separate anions, and the hybrid was given a further start for them only where its notes say so, on one choice of atoms. So a state with several holes may lie lower than any here, by some tenths of an eV or more, which would move or add levels on the valence band's side.", "At a charge of +2, +1, −1, −3 and −4 it has in effect taken one O's site in the first supercell, so the atom without a site is the host's."], "on DD-RSH-CAM": ["Our DFT code then relaxed the perfect cell and 14 of the defect's structures in DD-RSH-CAM, on the same lattice. The perfect cell's atoms moved by up to 0.06 Å, which gained 0.20 eV, and the defect's structures were given the same moves beforehand. The valence-band top and the gap of 6.48 eV are DD-RSH-CAM's by our DFT code for the crystal's own cell, whose atoms were relaxed likewise, but on a k-mesh and with its symmetry kept. That widened the gap by 0.08 eV. DD-RSH-CAM's share of exact exchange falls from 100% at short range to 20% at long range, which is the inverse of the crystal's electronic permittivity, and is half way between at 0.3 Å. Where a band edge is made of d levels whose shell isn't full, DD-RSH-CAM's gap can be far too wide: by 1 to 3 eV in the monoxides from MnO to NiO (Liu et al., 2020, J. Phys.: Condens. Matter 32, 015502). In our tests it is 0.7 eV too wide in TiO₂, whose shell is empty, and in LiCoO₂, whose cobalt has no moment, it is 6.5 eV where HSE06 gives 4.2.", "A charge of +3 or +2 isn't counted, since in r²SCAN the last carrier at +2 lies on the host, and is repelled by the defect.", "At each structure's end our DFT code searched for a lower electronic state, with the net spin free. The atoms were held in that search, so it can miss a state that is lower only once they have moved. For the states that count it found none more than 0.03 eV lower.", "Last, this hybrid relaxed the defect straight from each supplied structure. At −3, −4 and −5 that gave the state that counts, whose gain on relaxing is from there.", "With r²SCAN, VASP also relaxed the states that are stable or nearly so in a larger supercell, of 192 atoms whose images lie 14.4 Å apart, and corrected them likewise. That changed their energies by +0.04 eV at +3, +0.03 eV at +2, 0.00 eV at +1, −0.06 eV at 0, −0.06 eV at −1, 0.00 eV at −2, −0.04 eV at −3, −0.15 eV at −4 and −0.12 eV at −5. DD-RSH-CAM wasn't run in that cell, and its energies at those charges are given the same changes. Any other charge takes the change of the nearest one that was repeated.", "As the Fermi level rises through the gap, the defect's charge seems to go from +3 to +2, then +1, then −1, then −3, then −4, then −5. (+3/+2) isn't settled, and came out 0.54 eV above the valence-band top and 5.94 eV below the conduction-band bottom. (+2/+1) isn't settled, and came out 1.42 eV above the valence-band top and 5.05 eV below the conduction-band bottom. (+1/−1) lies 2.92 eV above the valence-band top and 3.56 eV below the conduction-band bottom. It takes more than one electron at once (negative U), and there the charge 0 lies 0.54 eV higher. (−1/−3) lies 5.38 eV above the valence-band top and 1.10 eV below the conduction-band bottom. It takes more than one electron at once (negative U), and there the charge −2 lies 0.14 eV higher. (−3/−4) lies 5.92 eV above the valence-band top and 0.56 eV below the conduction-band bottom. (−4/−5) lies 6.39 eV above the valence-band top and 0.09 eV below the conduction-band bottom.", "Counting from the valence-band top, the study from r²SCAN's energies, in HSE06's gap of 5.5 eV, has (+2/+1) at 0.66 eV; (+1/−1) at 2.06 eV; (−1/−3) at 4.75 eV; (−3/−5) at 5.46 eV. That puts (+2/+1) 4.84 eV, (+1/−1) 3.44 eV, (−1/−3) 0.75 eV and (−3/−5) 0.04 eV below HSE06's conduction-band bottom. Not all of that study's levels are settled.", "At a charge of −1, it has 3 Zr at 2.39 to 2.53 Å and 4 O at 2.55 to 2.84 Å, and one O atom has moved 2.9 Å away from it. At a charge of +1, it has 3 Zr at 2.39 to 2.53 Å and 6 O at 2.59 to 2.88 Å, and one O atom has moved 2.8 Å away from it, and two O have formed a bond of 1.41 Å. At a charge of −3, it has 3 Zr at 2.43 to 2.55 Å and 7 O at 2.63 to 2.95 Å, and one O atom has moved 2.9 Å away from it. At a charge of +2, with one unpaired electron and 89% of the atoms' spin on two O, it has 3 Zr at 2.41 to 2.57 Å and 7 O at 2.57 to 2.92 Å, and one O atom has moved 2.2 Å away from it, and two O have formed a bond of 1.28 Å. At a charge of −4, with one unpaired electron and 59% of the atoms' spin on two Zr, it has 3 Zr at 2.44 to 2.55 Å and 6 O at 2.67 to 2.96 Å, and one O atom has moved 3.0 Å away from it.", "The defect's own relaxation in DD-RSH-CAM gained 0.28 eV at +3, 0.23 eV at +2, 0.22 eV at +1, 0.13 eV at 0, 0.15 eV at −1, 0.18 eV at −2, 0.19 eV at −3, 0.49 eV at −4 and 0.23 eV at −5.", "That near the conduction-band bottom, and at so high a charge, (−4/−5) may not lie in the gap at all, given the error of the correction for the cell's size. At a charge of −5 the correction for the cell's size is 1.4 eV. It takes the charge as a point, and hasn't been tested here at so high a charge, so what rests on that state is less sure than usual. The study stops at a charge of +3, though the defect may have more electrons to lose. So a level may be missing where the Fermi level is low.", "In the study in r²SCAN, the last electron at a charge of −4 and −5 is bound hardly more deeply, if at all, than one that traps itself in the perfect crystal, which gains perhaps 0.28 eV with its self-interaction avoided. So it may belong or pass to the host, and those charges may not be stable.", "The search can miss holes that are trapped on separate anions, and the hybrid was given a further start for them only where its notes say so, on one choice of atoms. So a state with several holes may lie lower than any here, by some tenths of an eV or more, which would move or add levels on the valence band's side.", "At a charge of +2, +1, −1, −3 and −4 it has in effect taken one O's site in the first supercell, so the atom without a site is the host's."]}, "run_times": ["HSE06 single point, with a search for lower states, in our DFT code (96 atoms): 512 s on 8 vCPUs (AMD EPYC).", "HSE06 relaxation, with a search for lower states, in our DFT code, 12 runs (96 to 97 atoms): 405 to 7,695 s each on 8 vCPUs (AMD EPYC, Intel Xeon).", "HSE06 band edges of the host in our DFT code (12 atoms): 16 s on 16 vCPUs (AMD EPYC).", "HSE06 relaxation of the host's own cell in our DFT code (12 atoms): 37 s on 8 vCPUs (AMD EPYC).", "HSE06 band edges of the host in our DFT code (12 atoms): 73 s on 8 vCPUs (Intel Xeon).", "DD-RSH-CAM single point, with a search for lower states, in our DFT code (96 atoms): 825 s on 8 vCPUs (AMD EPYC).", "DD-RSH-CAM relaxation, with a search for lower states, in our DFT code, 12 runs (96 to 97 atoms): 855 to 7,982 s each on 8 vCPUs (AMD EPYC, Intel Xeon).", "DD-RSH-CAM band edges of the host in our DFT code (12 atoms): 26 s on 16 vCPUs (AMD EPYC).", "DD-RSH-CAM relaxation of the host's own cell in our DFT code (12 atoms): 79 s on 8 vCPUs (AMD EPYC).", "DD-RSH-CAM band edges of the host in our DFT code (12 atoms): 36 s on 8 vCPUs (AMD EPYC).", "HSE06 relaxation, with a search for lower states, in our DFT code, 3 runs (97 atoms): 22 to 63 s each on one H100.", "DD-RSH-CAM relaxation, with a search for lower states, in our DFT code, 3 runs (97 atoms): 37 to 102 s each on one H100.", "HSE06 single point of a reference in our DFT code (2 atoms): 6 s on 8 vCPUs (AMD EPYC).", "r²SCAN single point, with a search for lower states, in our DFT code, 6 runs (96 to 97 atoms): 48 to 263 s each on 8 vCPUs (AMD EPYC, AMD EPYC 9755).", "r²SCAN single point of a reference in our DFT code (2 atoms): 4 s on 8 vCPUs (AMD EPYC).", "G₀W₀ of the host in our DFT code (12 atoms): 18 s on 16 vCPUs (AMD EPYC).", "G₀W₀ of a doped supercell in our DFT code, 2 runs (97 atoms): 171 to 359 s each on 16 vCPUs (Intel Xeon)."]}